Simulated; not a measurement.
{"fragment": "H", "formula": "H", "covered_by": "O*, 12 in the cell, or 10.8 a nm²", "face": "Mo(321)", "about": "Part of a network of reactions for the thermal atomic layer deposition of Mo on itself. The slab was cut from the crystal at rev-vdW-DF2's lattice (a = 3.149 Å), and is 8.2 Å thick, with its lowest 45% of atoms held. It has narrow (110) terraces, between close-packed steps. In rev-vdW-DF2's tests of this slab with Cl, CO and an adatom, a finer k-mesh than the energies' moved an energy of adsorption by up to 0.02 eV (0.9%), a wider cell (where the site was the same) by 0.010 eV (0.5%), and more held layers by 0.007 eV (0.4%), where the percentages are of those energies' mean size.", "method": "Plane-wave PAW DFT in our DFT code. rev-vdW-DF2 made the structures and vibrations, from starts that learned potentials proposed, and r²SCAN+rVV10, optB88-vdW and RPBE are single points on those structures. optB88-vdW is close kin to rev-vdW-DF2, so their agreement shows little. RPBE has no dispersion, so it binds large fragments too weakly, to the slab and to each other. A star marks what is adsorbed. Energies are electronic, with no zero-point energy unless they say so. PET-MAD ran with D3 dispersion. The slab is Mo66, with its lowest 30 atoms held, in a cell of 1.11 nm² by 22.5 Å, with a dipole correction. Its k-mesh is 2×2 shifted for structures and 3×3 for energies, which are extrapolated from a Gaussian smearing of 0.2 eV. Each energy had a search for lower electronic states. rev-vdW-DF2's also tested for a magnet, and the other methods have spin only where it found one. In a bond or a structure the slab's atoms are marked (s) and the layer's (l), and z is from the slab's highest atom under the layer alone. Atoms count as bonded within 1.22 times the sum of their covalent radii plus 0.1 Å, and hollows of different stacking aren't told apart. Wavenumbers are with the slab held still, so by the reduced mass the stretch of a bond to one of its atoms is too low, by up to about half where that atom is much the lighter. The layer is held still too, so the stretch of a heavy atom's bond to one of its light atoms can be several times too low. The layer's copies are spectators, and whatever the equation names is added to them. Every structure has that same count, which stay whole on the slab but are arranged anew, and its energy is taken against the layer alone, as its own search arranged it, which needn't be the lowest way. What is added can squeeze the spectators into the rest of a small cell, which can cost more than on a wide face at this coverage. Only a metal atom that is added, bare or in a complex, may bond to spectators, and not if one of its ligands is their like. Any other bond to one counts as another species, and so as another step. Whether such a layer would form, or last at a process's temperature, isn't tested here.", "the_layer_alone_in_rev-vdW-DF2": {"copies_by_their_bonds": {"O to 3 Mo": 12}}, "known_errors": ["Against 9 binding energies of H, O and small molecules on Ru, Rh and Ir, derived from measurements, the mean absolute error was 0.33 eV (29% of the mean size) in rev-vdW-DF2, 0.49 (43%) in r²SCAN+rVV10, 0.33 (29%) in optB88-vdW and 0.29 (25%) in RPBE. In rev-vdW-DF2, all of them were too strong. RPBE's error is mostly that of NH₃ and two alkanes, which it binds too weakly or not at all. In rev-vdW-DF2, 7 differences between them of over 0.2 eV (0.61 on average) were 25% off, and 100% had the right sign. So rev-vdW-DF2 missed our pass mark (0.2 eV and 25%, with differences under 50% off and 85% right in sign). Trends between faces are barely tested. No measured case had a halogen, a precursor or a large ligand, or was on Mo or a compound.", "That check is of clean faces. Among spectators only two values were checked, water's binding among O on Ru and CO's barrier to burning among O on Rh (with 0.44 of a layer, against the measured 0.5), and the mean absolute error was 0.18 eV (20% of the mean size) in rev-vdW-DF2, 0.33 (37%) in r²SCAN+rVV10, 0.18 (21%) in optB88-vdW and 0.27 (30%) in RPBE. These are too few for a pass.", "A lower arrangement may exist. A fragment that is no step's reactant has seldom had such a start.", "Of 161 random states and tops on covered faces, a search twice as long from another seed found one lower by over 0.1 eV for 29 (18%), by 1.12 eV at most, and only a higher one for 25. It found one for 1 of the 2 that had none.", "In 14 random cases with no spin in the narrower cells, VASP's r²SCAN+rVV10 gave the saddles' heights over their two ends within 0.008 eV of this program's on average (1.0% of their mean size), and 0.04 eV at worst."], "search": "The learned potential PET-MAD relaxed 68 starts, and then 32 changes to the lowest. Some were set aside, as it bonded to a spectator (8 starts). Another learned potential relaxed the lowest again. DFT relaxed 2 of the proposed structures.", "reaction": "0.5 H2(g) → H*", "its_energy_eV": {"covered": {"rev-vdW-DF2": -0.78, "r²SCAN+rVV10": -0.84, "optB88-vdW": -0.79, "RPBE": -0.57, "range": "0.27 eV, 36% of their mean size (0.06 eV without RPBE)", "signs": "agree"}, "clean": {"rev-vdW-DF2": -0.77, "r²SCAN+rVV10": -0.9, "optB88-vdW": -0.75, "RPBE": -0.69}}, "rise_from_the_clean_face_eV": {"rev-vdW-DF2": -0.02, "r²SCAN+rVV10": 0.05, "optB88-vdW": -0.03, "RPBE": 0.12, "range": "0.15 eV, of values near zero (0.08 eV without RPBE)", "signs": "too near zero to tell"}, "in_rev-vdW-DF2": {"bonded": "H to 3 Mo", "bonded_on_the_clean_face": "H to 2 Mo", "bonds_to_the_slab_Å": {"H1–Mo(s)": [1.84, 1.9, 2.15]}, "bader_charge_e": -0.35, "work_function_eV": {"the_layer_alone": 5.36, "with_it": 5.12}, "wavenumbers_cm-1": "558 1160 1393", "to_the_nearest_spectators_Å": ["H1–O(l) 2.16", "H1–O(l) 2.59", "H1–O(l) 2.73"], "structure_Å": "H1 0.00 0.00 -0.15; Mo(s) -1.30 -0.77 -1.68; Mo(s) 1.69 -0.31 -0.96; Mo(s) -0.33 1.61 -0.97; O(l) -1.64 -1.32 0.33; O(l) 0.54 2.39 0.71; O(l) 2.54 0.51 0.72"}, "run_times": ["a search for a fragment's layers with the learned potential PET-MAD (92 atoms): 1,956 s on 16 vCPUs (AMD EPYC).", "anneals by molecular dynamics, and relaxations with a learned potential, and not DFT (78 atoms): 146 s on one shared H100.", "relaxations with a learned potential, and not DFT, 2 runs (78 to 79 atoms): 1 s each on one shared H100.", "rev-vdW-DF2 relaxation of a slab in our DFT code, 6 runs (78 to 79 atoms): 87 to 190 s each on 16 vCPUs (AMD EPYC, Intel Xeon).", "rev-vdW-DF2 single point on a slab in our DFT code, with a search for lower electronic states, 4 runs (78 to 79 atoms): 37 to 621 s each on 16 vCPUs (AMD EPYC, Intel Xeon).", "a search for a fragment's poses with the learned potential PET-MAD (67 atoms): 62 s on 16 vCPUs (AMD EPYC).", "a search for a fragment's poses among spectators with the learned potential PET-MAD (79 atoms): 145 s on 16 vCPUs (Intel Xeon).", "r²SCAN+rVV10 single point on a slab in our DFT code, with a search for lower electronic states, 2 runs (78 to 79 atoms): 135 to 156 s each on 16 vCPUs (AMD EPYC, Intel Xeon).", "optB88-vdW single point on a slab in our DFT code, with a search for lower electronic states, 2 runs (78 to 79 atoms): 64 to 77 s each on 16 vCPUs (AMD EPYC, Intel Xeon).", "RPBE single point on a slab in our DFT code, with a search for lower electronic states, 2 runs (78 to 79 atoms): 140 to 156 s each on 16 vCPUs (Intel Xeon).", "rev-vdW-DF2 force constants of an adsorbate by finite differences in our DFT code (79 atoms): 99 s on 16 vCPUs (AMD EPYC)."]}